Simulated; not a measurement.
{"formula": "Ca3AlSi3", "space_group": "C2/m", "property": "relaxed structure and formation energy", "method": {"name": "r²SCAN", "program": "dft", "known_error": "On alloys and other crystals with few anions or none in our tests, it missed measured formation enthalpies by 0.05 eV per atom and volumes by 1.5% on average. Its competing phases and elements may have used any of our builds. Put on one zero, their energies agreed within 0.13 meV per atom in nine of ten, but about one magnetic run in fifty ended in another state."}, "notes": ["A learned potential took the relaxation's first steps, and DFT finished it. No distortion of lower symmetry was looked for, except any that an order of spins or orbitals brings, so the crystal may be unstable against one.", "The hull is built from a list of measured and predicted phases of these elements, in the same method. Most of those were relaxed by a learned potential and then loosely by DFT, which in a few left the potential's cell as it was.", "The states at the Fermi level are averaged over about 0.1 eV.", "A label such as Ca1 counts that element's sites, in the structure's order.", "The formation energy is relative to fcc Ca, fcc Al and diamond Si.", "Our list of phases has no other structure of this formula, so none was compared."], "structure": {"cell": {"a": 11.026, "b": 4.422, "c": 13.807, "beta": 109.73}, "sites": [["Ca", "4i", 0.0169, 0, 0.38], ["Ca", "4i", 0.1066, 0, 0.9242], ["Ca", "4i", 0.2324, 0, 0.2239], ["Al", "4i", 0.2764, 0, 0.6016], ["Si", "4i", 0.3471, 0, 0.4468], ["Si", "4i", 0.4023, 0, 0.9245], ["Si", "4i", 0.4714, 0, 0.774]], "relaxed_in": "r²SCAN", "before_relaxation": {"source": "a calculated one from the Alexandria database", "space_group": "C2/m", "cell": {"a": 10.997, "b": 4.434, "c": 13.815, "beta": 109.88}, "sites": [["Ca", "4i", 0.0149, 0, 0.3773], ["Ca", "4i", 0.1076, 0, 0.9246], ["Ca", "4i", 0.2345, 0, 0.2244], ["Al", "4i", 0.2749, 0, 0.6011], ["Si", "4i", 0.3551, 0, 0.4498], ["Si", "4i", 0.4011, 0, 0.9245], ["Si", "4i", 0.4713, 0, 0.7743]]}}, "values": {"formation_energy_eV_per_atom": -0.508, "energy_above_hull_meV_per_atom": 31, "cohesive_energy_eV_per_atom": 3.91, "band_gap_eV": 0.0, "states_at_fermi_level_per_eV_per_atom": 0.26, "unenhanced_sommerfeld_coefficient_mJ_per_K2_per_mol_of_atoms": 0.6, "density_g_per_cm3": 2.43, "volume_Å3_per_atom": 22.63, "magnetic_order": "none", "dimensions_of_bonding": 3, "is_polar": false, "nearest_neighbours_Å": {"Si–Si": 2.44, "Al–Si": 2.51, "Ca–Si": 2.91}, "neighbours": {"Ca1": "7 Si (2 at 3.10, 4 at 3.23 and 1 at 3.44 Å), 4 Al (2 at 3.12, 1 at 3.33 and 1 at 3.41 Å) and 5 Ca at 3.46 to 3.95 Å", "Ca2": "7 Si at 3.05 to 3.26 Å and 8 Ca at 3.60 to 3.95 Å", "Ca3": "6 Si at 2.91 to 3.26 Å, 2 Al at 3.30 Å and 7 Ca at 3.60 to 3.89 Å", "Al": "4 Si (1 at 2.51, 2 at 2.56 and 1 at 2.61 Å) and 6 Ca at 3.12 to 3.41 Å", "Si1": "3 Al (1 at 2.51 and 2 at 2.56 Å), 6 Ca (1 at 2.91, 4 at 3.23 and 1 at 3.44 Å) and 1 Si at 3.19 Å", "Si2": "2 Si at 2.44 Å (107° apart) and 7 Ca at 3.04 to 3.26 Å", "Si3": "1 Si at 2.44 Å, 1 Al at 2.61 Å (Si–Si–Al 112°) and 7 Ca at 3.05 to 3.26 Å"}, "shortest_distances_of_other_pairs_Å": {"Al–Al": 3.46}, "lowest_mixture_of_other_formulas": [{"formula": "CaSi", "space_group": "Cmcm", "share_of_atoms": 0.571, "formation_energy_eV_per_atom": -0.609, "structure_is_from": "the Materials Project"}, {"formula": "CaAlSi", "space_group": "P-6m2", "share_of_atoms": 0.429, "formation_energy_eV_per_atom": -0.445, "structure_is_from": "the Materials Project"}], "energy_above_that_mixture_meV_per_atom": 31}, "notes_on_the_results": {"notes": ["No moments survive from a start with parallel spins.", "It has no gap, as the valence and conduction bands overlap, by at least 0.45 eV."]}, "run_times": {"relaxation_and_ground_state": ["The learned potential PET-MAD, first guess at the structure, which DFT may not use (14 atoms): 9 s on 4 vCPUs (AMD EPYC).", "r²SCAN single point, 2 runs (14 atoms): 12 s (120 k-points, light settings) and 14 s (36 k-points, spin-polarised) on 4 vCPUs (AMD EPYC).", "r²SCAN single point, 2 runs (14 atoms): 11 s (120 k-points, spin-polarised, light settings) and 14 s (288 k-points) on 16 vCPUs (AMD EPYC).", "r²SCAN relaxation (14 atoms, 144 k-points, 7 steps): 15 s on 16 vCPUs (AMD EPYC).", "r²SCAN single point with band energies, 3 runs (14 atoms, 144 k-points): from 8 s (bands at 15 k-points) to 29 s (bands at 232 k-points) on 16 vCPUs (AMD EPYC), summing to 46 s.", "Together these used 25 vCPU-minutes."]}}